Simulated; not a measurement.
{"formula": "HfGe2O6", "space_group": "C2/c", "property": "point defect", "of": {"defect": "interstitial O"}, "method": {"name": "r²SCAN supercell at one k-point, searched from several starting structures in PBEsol, corrected for its size, and set against HSE06's band edges", "program": "VASP 6.6.1, with our DFT code for the band edges and the permittivity, and pydefect 0.10.1 for the correction", "known_error": "This sort of defect wasn't checked systematically, but donors' levels deeper than 0.1 eV were 0.4 eV from measured ones on average, and anion vacancies' 0.6 eV; formation energies were 0.5 eV off for Schottky and Frenkel pairs, nearly all in halides, and a like calculation of neutral oxygen vacancies was 0.8 eV off."}, "notes": ["Charges from +2 to −2 were calculated, in a supercell of 72 atoms whose images lie 10.2 Å apart. There, at one mean-value k-point, away from Γ, VASP relaxed 18 defect structures with PBEsol, and then, with r²SCAN, the best at each charge that the defect held. A relaxation stops, often at its first step in the second functional, once it is predicted to gain under 4 meV more in the first or 8 meV in the second, and that gain is counted. One that runs out of steps may have up to 50 meV left. The size correction (after Kumagai and Oba) uses a static permittivity of 7.5 to 9.1 by axis.", "The remaining notes are on the crystal's structure and ground state.", "The gap in r²SCAN is typically 20 to 30% too narrow, by our tests."], "caution": "Some of these results are doubtful; see the notes after them.", "structure": {"cell": {"a": 10.187, "b": 9.296, "c": 5.649, "beta": 109.46}, "sites": [["Hf", "4e", 0, 0.107, 0.25], ["Ge", "8f", 0.2012, 0.417, 0.2505], ["O", "8f", 0.1147, 0.0627, 0.6298], ["O", "8f", 0.134, 0.4913, 0.953], ["O", "8f", 0.1456, 0.2405, 0.2303]], "relaxed_in": "r²SCAN", "starting_structure": "a calculated one from the Alexandria database"}, "values": {"host_band_gap_eV": 5.96, "stable_charges": [2, 1, 0, -2], "further_charges_may_be_stable": true, "transition_levels": [{"charges": "+2/+1", "above_valence_band_eV": 1.48, "below_conduction_band_eV": 4.49}, {"charges": "+1/0", "above_valence_band_eV": 1.55, "below_conduction_band_eV": 4.41}, {"charges": "0/-2", "above_valence_band_eV": 3.23, "below_conduction_band_eV": 2.73}], "formation_energy_with_fermi_level_at_valence_band_top_eV": {"+2": -0.23, "+1": 1.25, "0": 2.8, "-1": 6.04, "-2": 9.27}, "formation_energy_with_fermi_level_in_mid_gap_eV": 2.8, "growth_for_these_energies": {"favours_the_defect": "most", "chemical_potentials_from_elements_at_0_K_eV": {"O": -1.1}, "in_equilibrium_with": ["the phases into which the crystal would decompose, in its place", "O₂ gas at 1000 K and 1 bar"]}, "opposite_growth": {"chemical_potentials_from_elements_at_0_K_eV": {"O": -2.73}, "in_equilibrium_with": ["the phases into which the crystal would decompose, in its place", "elemental Ge", "solid GeO₂ from the Materials Project"], "adds_to_formation_energy_eV": 1.63}, "unpaired_electrons": {"+2": 2, "+1": 1, "0": 0, "-2": 0}, "capture_of_a_carrier": {"charge_before": -2, "captures": "hole", "zero_phonon_line_eV": 3.22, "relaxation_energy_eV": 1.26, "mean_phonon_energy_meV": 44, "huang_rhys_factor": 28.7, "classical_barrier_to_nonradiative_capture_eV": 0.76, "emission_peak_if_radiative_eV": 1.96, "emission_width_at_300_K_eV": 0.67}}, "ground_state": {"method": "r²SCAN", "program": "our DFT code", "energy_above_hull_meV_per_atom": 63, "magnetic_order": "none"}, "notes_on_the_results": {"notes": ["Aligned by the mean electrostatic potential, HSE06's valence-band top lies 0.82 eV below r²SCAN's, and its conduction-band bottom 0.38 eV above r²SCAN's, whose gap is 4.76 eV with the supercell's settings. These values leave out spin–orbit coupling, which hardly changes the ground state's gap. Unless it is said below, a deep level stays put while those edges move, so its depth changes by that edge's shift.", "The level (0/−2) takes more than one electron at once, but there the charge −1 lies 0.01 eV higher, so near that a negative U isn't shown.", "At a charge of −2, it has 2 Ge at 1.86 Å, and one O atom has moved 0.8 Å away from it. At a charge of 0, it has 1 O at 1.49 Å. At a charge of +1, with one unpaired electron and 90% of the atoms' spin on two O, it has 1 O at 1.38 Å, and one Ge atom has moved 1.2 Å away from it. At a charge of +2, with two unpaired electrons and 91% of the atoms' spin on two O, it has 1 O at 1.24 Å, and one Ge atom has moved 1.0 Å away from it.", "These energies put the crystal 63 meV per atom above its competing phases of other formulas, so it is taken as level with them, which narrows the chemical potentials' range or fixes them. From its element at 0 K, whatever else that would form, it costs 1.10 eV less.", "At a charge of −2 the defect can capture a hole from the valence-band top, which frees 3.22 eV. The atoms then move, by 4.8 amu^½ Å in mass-weighted distance, and give 1.26 eV to phonons, so the emission peaks at 1.96 eV. Of that relaxation, 0.32 eV is the correction for the cell's size, mostly for the ions' polarisation beyond it. The motion and its forces are only those within the cell. By the forces that set off that motion, the phonons' mean energy is 44 meV, and so the Huang–Rhys factor is 29. That makes the band 0.55 eV wide at half its height in the cold, and 0.67 eV at 300 K. The two states' parabolas cross 0.76 eV up, which is the classical barrier to capture without light. Any error in HSE06's gap passes into these energies. This capture is at the level (−1/−2), 3.22 eV above the valence-band top and 2.74 eV below the conduction-band bottom. That isn't among the levels above, since the state at a charge of −1 misses being stable by 0.01 eV where it comes nearest. In that state, with one unpaired electron and 72% of the atoms' spin on one O, it has 2 Ge at 1.94 to 2.04 Å and 2 O at 2.27 to 2.32 Å. Stiff modes rule the phonons' mean energy, so the Huang–Rhys factor is a lower bound. The hole is taken from its band's edge, though by this method it first traps itself in this crystal, by 0.87 eV, which would lower the zero-phonon line by as much. In our tests in GaN, this method's emission peaks were 0.15 to 0.9 eV too low.", "At a charge of +2 at least one starting structure didn't settle, or rearranged the whole cell, and is left out.", "O₂ is taken as no richer than at 1000 K and 1 bar, and all else is at 0 K. With the Fermi level less than 0.11 eV above the valence-band top, or less than 1.33 eV below the conduction-band bottom, its energy is below zero, so it would form until it had pushed the Fermi level back. No growth is in equilibrium with so unstable a crystal. Its own atoms' chemical potentials are on average 0.06 eV higher than those that are used, and one element's may be many times that, which would shift the formation energies, but not the levels.", "The charge +1 is stable by only 0.04 eV, which is within this method's error, so it may not be stable at all. Each charge's spin was chosen at a k-point that splits degenerate levels, and in PBEsol unless another came close there, so a higher one may be the true one. Only its likeliest places were calculated, so a lower one may have been missed. Only the nearest neighbours are listed, so longer bonds may be left out. HSE06 often makes so wide a gap too narrow, by a few tenths of an eV or, in the widest, by over 2 eV, so levels may lie further from one edge or both than is given, and one just inside the true gap may be missed. The edges' error also passes into the formation energies of charged states, and of those with a shallow or localised carrier."]}, "run_times": {"this_property": ["Our DFT code, r²SCAN single point (18 atoms, 36 k-points): 16 s on 4 vCPUs (Intel Xeon Platinum 8259CL).", "Our DFT code, HSE06 single point (18 atoms, 24 k-points): 44 s on 16 vCPUs (AMD EPYC).", "Our DFT code, r²SCAN single point with band energies (18 atoms, 75 k-points, bands at 4 k-points): 16 s on 4 vCPUs (AMD EPYC).", "Our DFT code, r²SCAN DFPT Γ-point phonons, permittivity and Born charges with their ground state (18 atoms, 36 k-points, further k-points of its own for the field's response): 46 s on 16 vCPUs (AMD EPYC).", "pydefect, finite-size charge corrections, 19 runs: 2 to 4 s each on 4 vCPUs (AMD EPYC), summing to 57 s.", "Its runs, timed or not, include those on the perfect crystal, and any on an element, but not those behind its hull of competing phases."]}}